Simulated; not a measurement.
{"formula": "Co3Ir", "space_group": "Cmmm", "property": "Bader charges", "method": {"name": "r²SCAN, with Bader's analysis of the density", "program": "our DFT code", "known_error": "In our tests on over 100 crystals, our DFT code's and VASP's mean charges of an element differed by 0.01 e in the median, and by about 0.3 e at most, in perchlorates, where our DFT code's match a calculation with all the electrons."}, "notes": ["Sites are numbered by element in the order of the structure's list, and are given only where an element's atoms differ by 0.05 e or more.", "A Bader charge is not an oxidation state: in a salt it's usually smaller, and in an alloy it also counts how the atoms share the space.", "Our own script averages the atoms' charges, and gives any maximum of the density on a bond between two like atoms of a non-metal or metalloid to those atoms.", "Electrons between the atoms, as in an electride, count as an atom's unless the density has a maximum there.", "The values leave out spin–orbit coupling.", "The remaining notes are on the crystal's structure and ground state.", "r²SCAN puts the magnetic metals Cr, Fe and Co too low in energy beside many of their compounds, so one that has been made can seem unstable, most of all where that element is among its competing phases.", "The magnetic orders were compared without spin–orbit coupling, which is strong on Ir, and can change which is lowest.", "r²SCAN can give a metal moments that are too large, or that the real one lacks, and can choose the wrong order."], "caution": "The crystal's structure or ground state is in some doubt; see the notes after the results.", "values": {"mean_charges_e": {"Co": 0.24, "Ir": -0.72}, "charges_of_unlike_sites_e": {"Co1": 0.19, "Co2": 0.27}, "mean_basin_volumes_Å3": {"Co": 10.6, "Ir": 16.4}}, "structure": {"cell": {"a": 5.147, "b": 7.13, "c": 2.63}, "sites": [["Co", "2a", 0, 0, 0], ["Co", "4f", 0.25, 0.25, 0.5], ["Ir", "2b", 0.5, 0, 0]], "relaxed_in": "r²SCAN", "starting_structure": "a calculated one from the Alexandria database"}, "ground_state": {"method": "r²SCAN", "program": "our DFT code", "energy_above_hull_meV_per_atom": 39, "magnetic_order": "ferromagnetic"}, "notes_on_the_results": {"notes": ["The remaining notes are on the crystal's structure and ground state.", "Another structure of this formula, one built by analogy with a form of Mn₃Ir, in space group P6_3/mmc, lies 23 meV per atom below the crystal."]}, "run_times": {"this_property": ["Our DFT code, r²SCAN single point with Bader charges (4 atoms, 4,394 k-points, spin-polarised): 46 s on 16 vCPUs (AMD EPYC)."]}}